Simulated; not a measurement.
{"formula": "AlAs", "space_group": "F-43m", "property": "relaxed structure and ground state", "method": {"name": "revPBE+D3", "program": "dft", "in_general": "The crystal is relaxed with density functional theory in a plane-wave PAW code, using revPBE+D3, with spin. That is revPBE, a GGA functional, with the D3(BJ) correction for dispersion forces. DFT starts from a learned potential's guess (PET-MAD or PET-OMat) where that lies near the starting structure, and from the starting structure too where the guess goes far. A few collinear magnetic orders are tried wherever a moment survives, and the relaxation keeps the starting symmetry unless such an order lowers it. All this is at 0 K, for perfectly ordered crystals, without zero-point energy, spin–orbit coupling or a Hubbard U."}, "values": {"volume_Å3_per_atom": 22.37, "density_g_per_cm3": 3.78, "formation_energy_eV_per_atom": -0.362, "band_gap_eV": 1.47, "least_direct_gap_eV": 2.26, "magnetic_order": "none"}, "structure": {"cell": {"a": 5.635}, "sites": [["Al", "4a", 0, 0, 0], ["As", "4c", 0.25, 0.25, 0.25]], "relaxed_in": "revPBE+D3", "starting_structure": "a measured one from the Crystallography Open Database", "before_relaxation": {"space_group": "F-43m", "cell": {"a": 5.661}, "sites": [["Al", "4a", 0, 0, 0], ["As", "4c", 0.25, 0.25, 0.25]]}}, "measured": ["Measured at an unlisted temperature: a = 5.661 Å (Leszczynski et al., Crystal Research and Technology 27, 97, 1992; COD 1540257). The relaxed volume is 1.4% smaller."], "notes_on_the_results": {"notes": ["Relaxed AlAs: space group F-43m, 2 atoms in the primitive cell, 22.37 Å³ per atom, 3.78 g/cm³", "Neighbours: Al has 4 As at 2.44 Å [AlAs₄ tetrahedron]. As has 4 Al at 2.44 Å. The shortest Al–Al distance is 3.98 Å.", "Formation energy: −0.362 eV per atom, from fcc Al (space group Fm-3m) and grey As (space group R-3m).", "Magnetism: no moments survive from a start with parallel spins.", "Band gap (revPBE+D3): 1.47 eV, indirect, from Γ to X. The least direct gap is 2.26 eV, at Γ."]}, "run_times": {"this_calculation": ["revPBE+D3 single point, 2 runs (2 atoms): 1 s (6×6×6 k-mesh, spin-polarised) and 1 s (1,024 k-points) on 4 vCPUs (Intel Xeon).", "revPBE+D3 relaxation (2 atoms, 6×6×6 k-mesh, 4 steps): 2 s on 4 vCPUs (Intel Xeon).", "revPBE+D3 single point with band energies, 4 runs (2 atoms, 6×6×6 k-mesh): from 1 s (bands at 18 k-points) to 2 s (bands at 11 k-points) on 4 vCPUs (Intel Xeon), summing to 6 s.", "s-dftd3, D3 dispersion energies at several volumes (2 atoms): 1 s on 4 vCPUs (AMD EPYC).", "Together these used 44 vCPU-seconds."]}}